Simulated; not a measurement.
{"formula": "Ba4LaTiNb3O15", "space_group": "P3m1", "property": "electric field gradients and quadrupole couplings", "method": {"name": "r²SCAN", "program": "dft", "known_error": "In our tests on 74 crystals, 83 quadrupole couplings of various elements lay typically 10% from the measured ones, and within 25% four times in five, though small ones can be far off."}, "notes": ["The gradients are for atoms at rest. Vzz is the tensor's principal value of largest size. A coupling is the size of eQVzz/h, for the isotope's tabulated quadrupole moment Q (Stone, IAEA, INDC(NDS)-0833, 2021). A site's number counts its element's sites in the structure's order.", "The remaining notes are on the crystal's structure and ground state.", "In a wide-gap oxide of Ti, V, Nb, Ta, Mo or W, the gap in r²SCAN is typically 0 to 15% below the measured edge of absorption, by our tests."], "caution": "Some of these results are doubtful; see the notes after them.", "structure": {"cell": {"a": 5.74, "c": 11.68}, "sites": [["Ba", "1a", 0, 0, 0], ["Ba", "1a", 0, 0, 0.3691], ["Ba", "1b", "1/3", "2/3", 0.1486], ["Ba", "1c", "2/3", "1/3", 0.5771], ["La", "1b", "1/3", "2/3", 0.7879], ["Ti", "1a", 0, 0, 0.6806], ["Nb", "1b", "1/3", "2/3", 0.4761], ["Nb", "1c", "2/3", "1/3", 0.259], ["Nb", "1c", "2/3", "1/3", 0.8844], ["O", "3d", 0.1695, 0.8305, 0.5827], ["O", "3d", 0.4967, 0.5033, 0.9532], ["O", "3d", 0.4977, 0.5023, 0.3844], ["O", "3d", 0.8311, 0.1689, 0.1858], ["O", "3d", 0.8359, 0.1641, 0.7691]], "relaxed_in": "r²SCAN", "starting_structure": "a calculated one from the Materials Project"}, "values": {"sites": {"Ba1": {"Vzz_1e21_V_per_m2": -1.98, "asymmetry": 0.0, "isotope": "137Ba", "quadrupole_coupling_size_MHz": 11.3, "highest_NQR_line_MHz": 5.64}, "Ba2": {"Vzz_1e21_V_per_m2": -1.98, "asymmetry": 0.0, "isotope": "137Ba", "quadrupole_coupling_size_MHz": 11.3, "highest_NQR_line_MHz": 5.64}, "Ba3": {"Vzz_1e21_V_per_m2": 2.61, "asymmetry": 0.0, "isotope": "137Ba", "quadrupole_coupling_size_MHz": 14.9, "highest_NQR_line_MHz": 7.44}, "Ba4": {"Vzz_1e21_V_per_m2": -2.1, "asymmetry": 0.0, "isotope": "137Ba", "quadrupole_coupling_size_MHz": 12.0, "highest_NQR_line_MHz": 5.98}, "La": {"Vzz_1e21_V_per_m2": -9.83, "asymmetry": 0.0, "isotope": "139La", "quadrupole_coupling_size_MHz": 49.0, "highest_NQR_line_MHz": 10.5}, "Ti": {"Vzz_1e21_V_per_m2": 1.84, "asymmetry": 0.0, "isotope": "49Ti", "quadrupole_coupling_size_MHz": 11.0, "highest_NQR_line_MHz": 2.35}, "Nb1": {"Vzz_1e21_V_per_m2": 0.48, "asymmetry": 0.0, "Vzz_axis": "along c", "isotope": "93Nb", "quadrupole_coupling_size_MHz": 3.75, "highest_NQR_line_MHz": 0.625}, "Nb2": {"Vzz_1e21_V_per_m2": 5.13, "asymmetry": 0.0, "Vzz_axis": "along c", "isotope": "93Nb", "quadrupole_coupling_size_MHz": 39.7, "highest_NQR_line_MHz": 6.61}, "Nb3": {"Vzz_1e21_V_per_m2": 11.1, "asymmetry": 0.0, "Vzz_axis": "along c", "isotope": "93Nb", "quadrupole_coupling_size_MHz": 85.9, "highest_NQR_line_MHz": 14.3}, "O1": {"Vzz_1e21_V_per_m2": 1.93, "asymmetry": 0.9, "isotope": "17O", "quadrupole_coupling_size_MHz": 1.2, "highest_NQR_line_MHz": 0.321}, "O2": {"Vzz_1e21_V_per_m2": -1.77, "asymmetry": 0.62, "isotope": "17O", "quadrupole_coupling_size_MHz": 1.1, "highest_NQR_line_MHz": 0.309}, "O3": {"Vzz_1e21_V_per_m2": 1.44, "asymmetry": 0.06, "isotope": "17O", "quadrupole_coupling_size_MHz": 0.889, "highest_NQR_line_MHz": 0.266}, "O4": {"Vzz_1e21_V_per_m2": -2.22, "asymmetry": 0.1, "isotope": "17O", "quadrupole_coupling_size_MHz": 1.37, "highest_NQR_line_MHz": 0.411}, "O5": {"Vzz_1e21_V_per_m2": -2.51, "asymmetry": 0.55, "isotope": "17O", "quadrupole_coupling_size_MHz": 1.55, "highest_NQR_line_MHz": 0.443}}}, "ground_state": {"method": "r²SCAN", "program": "dft", "energy_above_hull_meV_per_atom": 15, "magnetic_order": "none"}, "notes_on_the_results": {"notes": ["By Löwdin's projections, Nb1's d orbitals hold 3.08 electrons, and dxy + dx²−y² − (dxz + dyz)/2 − dz² is +0.01, with z along the axis of Vzz; Nb2's d orbitals hold 3.15 electrons, and dxy + dx²−y² − (dxz + dyz)/2 − dz² is +0.09, with z along the axis of Vzz; Nb3's d orbitals hold 3.11 electrons, and dxy + dx²−y² − (dxz + dyz)/2 − dz² is +0.12, with z along the axis of Vzz. These counts move charge from anions to cations, so they compare only between sites with like neighbours, and to about 0.03 electron. A positive imbalance makes Vzz more positive, but uneven p orbitals, which aren't counted, often outweigh it.", "Where the asymmetry is near 1, Vzz's sign and axis say little.", "The remaining notes are on the crystal's structure and ground state.", "Learned potentials relaxed some other structures of this formula and put them higher, and DFT didn't calculate them, so one may still be lower."]}, "run_times": {"this_property": ["r²SCAN single point with electric field gradients (24 atoms, 196 k-points): 17 s on 16 vCPUs (AMD EPYC).", "r²SCAN single point (24 atoms, 196 k-points): 22 s on 16 vCPUs (AMD EPYC).", "Together these used 10 vCPU-minutes."]}}